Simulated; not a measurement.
{"formula": "Zn3V2O8", "space_group": "Cmce", "property": "surface energy and band edges", "of": {"face": "(1 1 0)", "termination": "O, with half a plane of O at 0.52 Å and ZnVO at 1.24 Å beneath it as cut"}, "method": {"name": "r²SCAN on a slab, with HSE06 for the band edges that are marked so", "program": "dft", "known_error": "In our tests on ten faces, ionisation energies were on average 0.4 eV off in HSE06 and 0.8 in r²SCAN, and up to 1.1 and 1.7 too low (MgO), and seven faces' affinities 0.3 and 0.4 eV off on average, and up to 0.9 and 1.2; the surface energy is untested."}, "notes": ["The band edges are the crystal's own, and leave out the face's states in the gap.", "The cut isn't flat, but goes round some atoms.", "The cut breaks 18.6 Zn–O (2.01 to 2.19 Å) bonds per nm², for the two new faces together.", "The slab is bare and stoichiometric. A learned potential (PET-OMat) chose its cut and starting positions, from which r²SCAN relaxed it, with its middle held. A reconstruction may have been missed.", "The remaining notes are on the crystal's structure and ground state.", "In our tests on thirteen oxides of pentavalent V, the gap in r²SCAN was from 13% narrower than the measured one to 30% wider, and more often wider."], "structure": {"cell": {"a": 6.052, "b": 11.54, "c": 8.243}, "sites": [["Zn", "4a", 0, 0, 0], ["Zn", "8e", 0.25, 0.1361, 0.25], ["V", "8f", 0, 0.1223, 0.6202], ["O", "8f", 0, 0.0005, 0.7547], ["O", "8f", 0, 0.2501, 0.2277], ["O", "16g", 0.2284, 0.1183, 0.5011]], "relaxed_in": "r²SCAN", "starting_structure": "a calculated one from the Materials Project", "slab": {"atoms": 78, "thickness_A": 16.1, "surface_cell": {"a": 6.52, "b": 8.24, "gamma": 90.0}}}, "values": {"surface_energy_J_per_m2": 0.76, "ionisation_energy_eV": 8.02, "electron_affinity_eV": 4.95, "ionisation_energy_hse06_eV": 8.83, "electron_affinity_hse06_eV": 4.51, "gap_at_face_eV": 2.82, "filled_surface_states_above_valence_top_eV": 0.25, "tensile_surface_stress_averaged_over_directions_N_per_m": 1.1, "outer_atoms_move_out_from_slab_middle_A": {"O": 0.17}}, "ground_state": {"method": "r²SCAN", "program": "dft", "energy_above_hull_meV_per_atom": 0, "magnetic_order": "none"}, "run_times": {"this_property": ["The learned potential PET-OMat, first guess at the structure, which DFT may not use (26 atoms): 9 s on 4 vCPUs (AMD EPYC).", "The learned potential PET-OMat, screening and relaxations of candidate slabs, 4 runs: from 2.1 min (at most 128 atoms, 1 face) to 11 min (at most 128 atoms, 12 faces) on 16 vCPUs, summing to 23 min.", "r²SCAN relaxation in a fixed cell, 6 runs (cell with vacuum): from 2.4 min (52 atoms, 6 k-points, 6 steps) to 30 min (156 atoms, 4 k-points, 9 steps) on 16 vCPUs (AMD EPYC), summing to 54 min.", "r²SCAN single point, 7 runs (cell with vacuum): from 44 s (52 atoms, 12 k-points) to 7.1 min (156 atoms, 6 k-points) on 16 vCPUs (AMD EPYC), summing to 15 min.", "r²SCAN single point, 5 runs: from 16 s (26 atoms, 60 k-points) to 62 s (52 atoms, 4 k-points, cell with vacuum) on 4 vCPUs (AMD EPYC), summing to 2.9 min.", "r²SCAN single point with band energies, 3 runs (cell with vacuum): from 3.0 min (78 atoms, 12 k-points, bands at 16 k-points) to 60 min (156 atoms, 6 k-points, bands at 14 k-points) on 16 vCPUs (AMD EPYC), summing to 67 min.", "r²SCAN single point with band energies, 2 runs (26 atoms, bands at 1 k-point): 12 s (3×3×3 k-mesh) and 17 s (32 k-points) on 4 vCPUs (AMD EPYC).", "HSE06 single point with band energies (26 atoms, 3×3×3 k-mesh, bands at 5 k-points): 66 s on 16 vCPUs (AMD EPYC).", "HSE06 single point (104 atoms, 4 k-points, cell with vacuum): 3.3 h on 32 vCPUs (AMD EPYC).", "HSE06 single point, 2 runs (52 atoms, 4 k-points, cell with vacuum): 5.7 to 8.8 min each on 16 vCPUs (AMD EPYC).", "Together these used 152 vCPU-hours.", "These runs were for 3 cuts of its faces together."]}}